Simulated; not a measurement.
{"formula": "Ba8As5Br", "space_group": "I-4", "property": "spin–orbit splittings at the band edges", "method": {"name": "r²SCAN with spin–orbit coupling", "program": "dft", "known_error": "In our tests on 11 semiconductors with no atom heavier than tellurium, r²SCAN's split-off energies were typically 5% under the measured ones (in Carrier and Wei, arXiv:cond-mat/0403409), while its gaps are usually too narrow, and its spin splittings have had only one test against measurement (Sakano et al., arXiv:1205.3005)."}, "notes": ["The bands, and so the gap, were made self-consistent with spin–orbit coupling, with no atom moved.", "Coordinates of k are in the reciprocal axes of the conventional cell.", "The remaining notes are on the crystal's structure and ground state.", "The gap in r²SCAN+rVV10 is typically 20 to 30% too narrow, by our tests."], "structure": {"cell": {"a": 9.96, "c": 9.918}, "sites": [["Ba", "8g", 0.0679, 0.3122, 0.9346], ["Ba", "8g", 0.0768, 0.1695, 0.3076], ["As", "2a", 0, 0, 0], ["As", "8g", 0.1305, 0.2461, 0.6229], ["Br", "2c", 0, 0.5, 0.25]], "relaxed_in": "r²SCAN+rVV10", "starting_structure": "a calculated one, made by putting other elements into a structure from the Materials Project or the Crystallography Open Database and relaxing it with the learned potential PET-OMat"}, "values": {"r²SCAN_gap_without_the_coupling_eV": 1.37, "r²SCAN_gap_with_the_coupling_eV": 1.3, "valence_top_at": "near k = (0.02, 0.06, 0)", "conduction_bottom_at": "Γ", "valence_split_off_energy_eV": 0.24, "valence_spin_splitting_meV": 23, "valence_spin_splitting_coefficient_α_eV_Å": 0.24, "conduction_spin_splitting_meV": 0, "conduction_spin_splitting_coefficient_α_eV_Å": "under 0.05"}, "ground_state": {"method": "r²SCAN+rVV10", "program": "dft", "energy_above_hull_meV_per_atom": 0, "magnetic_order": "none"}, "notes_on_the_results": {"notes": ["Without the coupling, the valence edge at Γ has three levels within 46 meV. With it, the second pair of levels there lies 31 meV lower than the first, and the third 256 meV lower. That fits one threefold level which the crystal field has split, with a split-off energy of 237 meV, though the levels' orbitals weren't examined.", "Without the coupling, the conduction edge isn't a threefold level that lies clear of the other bands, so it gets no split-off energy.", "Spins at the valence edge: the band's two branches lie 23 meV apart. The edge lies 0.042 Å⁻¹ from Γ, where time reversal makes them meet, and 3.6 meV higher than the band there. Near Γ they part by 2αk, with a linear coefficient α of 0.24 eV Å across [0 0 1] and next to nothing along it. The spins turn the opposite way to k as k goes round the point, in Dresselhaus's pattern. Their component along any one axis makes up at most 50% of their squared length, with each direction of k weighted by its splitting squared. Rashba's pattern makes up 0% of the spins' squared length, with the same weights.", "Spins at the conduction edge: the band's two branches lie within 1 meV of each other. Near Γ they have no splitting that is linear in k, or one with a coefficient under 0.05 eV Å. The fit gives about 0.012, which is too small to be resolved here."]}, "run_times": {"this_property": ["r²SCAN single point, 2 runs (14 atoms): 12 s (3×3×3 k-mesh) and 27 s (96 k-points) on 4 vCPUs.", "r²SCAN single point with band energies (14 atoms, 3×3×3 k-mesh, bands at 34 k-points): 13 s on 16 vCPUs (AMD EPYC).", "r²SCAN single point with band energies (14 atoms, 3×3×3 k-mesh, bands at 3 k-points): 13 s on 4 vCPUs (AMD EPYC).", "r²SCAN+SOC single point with band energies (14 atoms, 3×3×3 k-mesh, with a search for the band edges over many further k-points): 66 s on 16 vCPUs (AMD EPYC).", "Together these used 25 vCPU-minutes."]}}